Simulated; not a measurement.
{"title": "HF turning OH into H₂O, on chlorinated α-Al₂O₃(0001), with 5.1 terminal Cl and 5.1 bridging OH per nm²", "sort": "an anion's removal by an acid", "process": "chemical etching, by neutral molecules or atoms in a vacuum, with no ions, light or solvent", "equation": "*AlCl + *OH + HF(g) → *AlCl–F + H₂O(g)", "notation": "A star marks an atom that is bound to the rest of the solid, a dot a dangling bond, and (g) one molecule or atom in the gas. A cation is written with every halogen that touches it, shared ones included, and without its other anions, so that isn't its valence.", "surface": "chlorinated α-Al₂O₃(0001), with 5.1 terminal Cl and 5.1 bridging OH per nm².", "molecules": ["HF, hydrogen fluoride"], "series": [{"series": "A molecule parts over two of the surface's atoms (the proton's relay: none; the surface: chlorinated α-Al₂O₃(0001), with 5.1 terminal Cl and 5.1 bridging OH per nm²; the site: 1; the cation's halogens: Cl; the atoms to which its halves are drawn: Al and OH)", "what_changes": "the etchant", "here": "HF"}, {"series": "A molecule parts over two of the surface's atoms (the etchant: HF; the surface: chlorinated α-Al₂O₃(0001), with 5.1 terminal Cl and 5.1 bridging OH per nm²; the site: 1; the cation's halogens: Cl; the atoms to which its halves are drawn: Al and OH)", "what_changes": "the proton's relay", "here": "none"}], "method": {"slab": "The slab was cut from the bulk crystal, with 4 Al–O₃–Al layers, of which the lowest is held. One HCl was split at each outer Al. Its back has the same ending, which is held too. For this record DFT relaxed all but the 49 held atoms of the slab's 168 (Al₅₆H₁₄O₈₄Cl₁₄), in a periodic cell of 12.58 by 12.58 Å at 120° (1.37 nm²) that is 27.5 Å high. The cell's sides and the held atoms' places were set beforehand, with our DFT code, another plane-wave PAW code.", "dft": "Plane-wave PAW DFT in VASP 6.6.1, with a cutoff of 500 eV, the Γ point alone, Gaussian smearing of 0.01 eV and a dipole correction. Each gas is one molecule in a box, at the same cutoff. The PAW datasets are VASP's Al, Cl_h, F_GW_new, H_GW and O_GW_new, whose projectors are applied in real space on slabs. Structures were converged on r²SCAN+rVV10's own forces, to 0.03 eV/Å unless a doubt says otherwise, by our optimiser, in which a learned potential only chooses the next point. Each energy is then a single point from a fresh start, with its total moment held at a whole number. Where a closed shell on a slab had orbitals that polarise easily, or a narrow gap, a start with opposed moments was tried too, and a triplet if that won, if the gap was narrow or, in r²SCAN+rVV10, if one atom had filled and empty levels close together. A molecule with a small gap was tried at other total moments. Other methods began from r²SCAN+rVV10's moments, and on a slab kept an open shell's total. The lowest state is given, and that search can miss a lower one. The values in HSE06-D3(BJ), rev-vdW-DF2 and RPBE are such single points on r²SCAN+rVV10's structures, and not those methods' own minima or saddles. RPBE has no dispersion term, so can put a state that dispersion binds, as it does a large adsorbed molecule, far too high. Short launches in RPBE start each run, seed its spins, and print the charges of r²SCAN+rVV10's orbitals, which they then hold still. Their energies and forces, of which VASP can warn, aren't used. HSE06's exact exchange is on VASP's coarser grid (PRECFOCK = Fast), which by an estimate puts about 1% of such cases off by 0.02 to 0.05 eV, or over 10% of a small value.", "search": "Paths were searched with the potential PET-MAD (PET-MAD-S 1.6, learned from r²SCAN without spin), with D3(BJ) added. From 1 choice of reacting atoms it relaxed 287 poses with the bonds half made, tried to climb from 5 of them to saddles, and drove the bonds from 30 other starts, and found 7 paths, repeats included. 2 of the lowest paths were then tried in DFT. A path, or another reaction altogether, may exist. Beside those counts, a second search from 24 new starts, with another learned potential, offered DFT one further path. The lowest product was also sought by a second search, from new starts.", "zero_point_terms": "They are harmonic, from the vibrations of 19 atoms at and around the reacting bonds, with all the others held. DFT's are from central differences of 0.03 Å, which soften the turning of an X–H, so that a free H₂'s or HF's reads up to about 200i cm⁻¹. "}, "known_errors": ["This sort of step hasn't been checked against measurements. Where 17 saddles from the same search were set against experiments, mostly for small molecules on silicon and metals, r²SCAN+rVV10's energy from the gas was off by 0.38 eV on average (70% of their mean size), and too low in 16. These checks, and any counts of repeated searches, are from calculations in our DFT code, another code. The quickest 26 of 28 steps that were searched afresh in both codes had the same sort of outcome, though in one a search found only a part of the path. Their r²SCAN+rVV10 barriers and other energies differed by a mean 0.018 eV (under 2%), and by at most 0.05 eV but for two reaction energies (0.13 and 0.28 eV), whose searches probably found different products. The other 2 weren't compared.", "In a random 44 steps with a whole barrier, a harder search from another seed moved that by a mean 0.04 eV (3%), and lowered no highest saddle by over 0.05 eV, but in two it found only a barrier 0.3 or 0.5 eV (5 or 48%) higher. Of eight with a partial or stray path, it lowered one by 1.05 eV (75% of those barriers' mean). Of 11 with no barrier, it gave a saddle in one. ", "Energies are electronic ones, extrapolated to no smearing, with no zero-point, thermal or entropy terms and no spin–orbit coupling. They hold for this slab and coverage, and the slab's size wasn't varied for this case."], "reacting_bonds": {"mechanism_searched": "The molecule's F goes to Al. Its H goes to OH, which leaves as H₂O.", "where_the_product's_search_began": "over two bonded atoms", "bonds_to_form": ["Al148–F169", "O143–H170"], "bonds_to_break": ["F169–H170"], "bonds_free_to_break_or_stay": ["O143–Al119", "O143–Al121", "O143–Al148"]}, "outcome": "No path for this step was found, so the barrier is unknown. The search ended thus: “It reacted in another way first.” The product is the lowest that a separate search with the potential found, relaxed by DFT.", "values": [{"quantity": "barrier", "definition": "No path was found.", "eV": null}, {"quantity": "adsorption energy", "definition": "The energy of the adsorbed complex less that of the reactants apart. It's negative where the gas binds, before it reacts. Only places near the reacting sites were searched.", "eV": {"r²SCAN+rVV10": -0.52, "HSE06-D3(BJ)": -0.42, "rev-vdW-DF2": -0.46, "RPBE": -0.05}, "agreement": "The slab's 3 methods with dispersion agree on the sign, and span 0.10 eV, or 19% of r²SCAN+rVV10's value. RPBE, without dispersion, has the same sign as r²SCAN+rVV10.", "zero_point_term_to_add_eV": {"r²SCAN+rVV10": 0.06}}, {"quantity": "reaction energy", "definition": "The energy of the products apart less that of the reactants apart. It's negative where the step releases energy.", "eV": {"r²SCAN+rVV10": -0.11, "HSE06-D3(BJ)": -0.02, "rev-vdW-DF2": -0.13, "RPBE": -0.34}, "agreement": "The slab's 3 methods with dispersion agree on the sign, and span 0.11 eV, or 100% of r²SCAN+rVV10's value. RPBE, without dispersion, has the same sign as r²SCAN+rVV10.", "zero_point_term_to_add_eV": {"r²SCAN+rVV10": -0.02}}], "states": {"about": "All of these are r²SCAN+rVV10's, unless a key names another method. An atom's number is its place in the cell, and a bonded neighbour is any atom within about 1.3 times the sum of the covalent radii, which at a saddle can be a mere contact. Energies count from the surface before the step, with any arriving gas far away. Stiff vibrations are the harmonic ones above 1300 cm⁻¹, of the atoms around the reacting bonds alone. A slab's gap and edges are those of the whole thin slab at its k-points, surface states and underside included, so they aren't the material's own. Where a molecule has no bound empty level, its LUMO is a state of its box. The dipole is the whole cell's, and is positive where its positive end is on top. Bader's charges are from VASP's smooth valence density, in basins that critic2 found, and in tests lay up to 0.23 e from those of our DFT code (about 6% of Si's, and 10% of H's). ", "in_order": [{"state": "the surface before the step", "is": "a minimum", "lengths_Å": {"O143–Al119": 2.11, "O143–Al121": 1.92, "O143–Al148": 1.84}, "stiff_vibrations_per_cm": [3599], "bonded_neighbours_Å": {"Al119": "O112 1.86, O129 1.86, O139 1.88, O98 1.89, O102 1.90, O143 2.11", "Al121": "O137 1.78, O130 1.80, O95 1.90, O107 1.92, O143 1.92, O102 1.98", "O143": "H161 0.98, Al148 1.84, Al121 1.92, Al119 2.11", "Al148": "O135 1.74, O133 1.75, O143 1.84, Cl166 2.09"}, "bader_charges_e": {"Al119": 2.51, "Al121": 2.51, "O143": -1.53, "Al148": 2.46}, "gap_eV": {"r²SCAN+rVV10": 5.96, "HSE06-D3(BJ)": 6.88}, "band_edges_from_the_vacuum_eV": {"r²SCAN+rVV10": {"highest_filled": -8.77, "lowest_empty": -2.81}, "HSE06-D3(BJ)": {"highest_filled": -9.46, "lowest_empty": -2.58}}, "dipole_e_Å": -0.01}, {"state": "the arriving gas", "is": "a molecule of HF", "lengths_Å": {"F169–H170": 0.92}, "stiff_vibrations_per_cm": [4055], "bonded_neighbours_Å": {"F169": "H170 0.92", "H170": "F169 0.92"}, "bader_charges_e": {"F169": -0.77, "H170": 0.77}, "homo_lumo_gap_eV": {"r²SCAN+rVV10": 9.72, "HSE06-D3(BJ)": 10.73}}, {"state": "the adsorbed complex", "is": "a minimum off the path, the lowest that was found with the gas whole, which may lie at another site", "energy_eV": -0.52, "lengths_Å": {"F169–H170": 0.95, "F169–H161": 1.64, "H170–Cl163": 1.99}, "stiff_vibrations_per_cm": [3206, 3390], "bonded_neighbours_Å": {"H161": "O143 0.99", "Cl163": "Al154 2.14", "F169": "H170 0.95", "H170": "F169 0.95"}, "bader_charges_e": {"H161": 0.7, "Cl163": -0.77, "F169": -0.8, "H170": 0.76, "sum over the atoms from the gas": -0.04}, "gap_eV": {"r²SCAN+rVV10": 5.95, "HSE06-D3(BJ)": 6.87}, "dipole_e_Å": 0.14}, {"state": "the surface after the step", "is": "a minimum", "lengths_Å": {"Al148–F169": 1.81}, "bonded_neighbours_Å": {"Al119": "O112 1.84, O129 1.85, O139 1.87, O98 1.89, O102 1.90, F169 2.14", "Al121": "O137 1.77, O130 1.80, O95 1.88, O107 1.91, O102 1.96, F169 1.90", "Al148": "O135 1.74, O133 1.75, F169 1.81, Cl166 2.07", "F169": "Al148 1.81, Al121 1.90, Al119 2.14"}, "bader_charges_e": {"Al119": 2.52, "Al121": 2.51, "Al148": 2.46, "F169": -0.91}, "gap_eV": {"r²SCAN+rVV10": 5.93, "HSE06-D3(BJ)": 6.84}, "band_edges_from_the_vacuum_eV": {"r²SCAN+rVV10": {"highest_filled": -8.79, "lowest_empty": -2.86}, "HSE06-D3(BJ)": {"highest_filled": -9.47, "lowest_empty": -2.64}}, "dipole_e_Å": -0.06, "other_bonds_since_the_reactants": "Al119–F169 and Al121–F169 formed"}, {"state": "the leaving gas", "is": "a molecule of H₂O", "lengths_Å": {"O143–H170": 0.96}, "stiff_vibrations_per_cm": [1637, 3782, 3885], "bonded_neighbours_Å": {"O143": "H170 0.96, H161 0.96", "H170": "O143 0.96"}, "bader_charges_e": {"O143": -1.24, "H170": 0.62}, "homo_lumo_gap_eV": {"r²SCAN+rVV10": 7.2, "HSE06-D3(BJ)": 7.96}}]}, "structures": {"about": "Positions in Å of the reacting groups and the atoms that hold them, with the vacuum along +z. The minima and saddles are r²SCAN+rVV10's. The slab is periodic in its plane, so two bonded atoms may be printed a cell apart.", "the surface before the step": "O95 8.36 0.07 13.05; O98 7.46 4.74 13.05; O102 6.73 2.04 13.06; O107 9.17 2.51 13.10; O112 4.68 4.07 13.10; Al119 6.25 3.62 14.00; Al121 8.14 1.46 14.33; O129 5.20 2.61 15.15; O130 9.69 1.05 15.15; O133 8.79 5.72 15.15; O135 10.57 3.52 15.17; O137 6.98 0.41 15.17; O139 6.08 5.08 15.18; O143 7.77 3.06 15.34; Al148 9.13 4.17 15.89; H161 7.23 2.95 16.15; Cl166 9.11 4.24 17.97", "the surface after the step": "O95 8.36 0.06 13.04; O98 7.46 4.73 13.05; O102 6.74 2.05 13.07; O107 9.18 2.50 13.07; O112 4.67 4.07 13.09; Al119 6.22 3.64 13.97; Al121 8.15 1.45 14.29; O129 5.21 2.62 15.13; O130 9.68 1.06 15.14; O133 8.79 5.70 15.16; O135 10.55 3.52 15.18; O137 7.00 0.43 15.18; O139 6.10 5.06 15.17; Al148 9.10 4.16 15.91; Cl166 9.05 4.15 17.99; F169 7.83 3.05 15.25"}, "run_times": ["search for the step's paths with the learned potential PET-MAD and D3(BJ), 2 runs (170 atoms): 5,134 to 9,231 s each on 16 vCPUs (AMD EPYC).", "starts for a second search with the learned potential PET-MAD and D3(BJ), 2 runs (170 atoms): 460 to 555 s each on 8 vCPUs (AMD EPYC).", "searches for saddles and their ends with a learned potential, and not DFT, 2 runs (170 atoms): 59 to 139 s each on one shared H100.", "single points on a second search's paths with the learned potential PET-MAD and D3(BJ), 2 runs (170 atoms): 184 to 189 s each on 4 vCPUs (AMD EPYC).", "r²SCAN+rVV10 relaxation in VASP, with the learned potential PET-MAD choosing the steps, 13 runs (167 to 170 atoms): 545 to 4,772 s each on 32 vCPUs (AMD EPYC, Intel Xeon).", "r²SCAN+rVV10 single point in VASP, after a rough start in RPBE, 13 runs (167 to 170 atoms): 308 to 545 s each on 32 vCPUs (AMD EPYC, Intel Xeon).", "r²SCAN+rVV10 relaxation of a molecule in VASP, with the learned potential PET-MAD choosing the steps, 2 runs (2 to 3 atoms): 93 to 112 s each on 8 vCPUs (AMD EPYC, Intel Xeon).", "r²SCAN+rVV10 single point of a molecule in VASP, after a rough start in RPBE, 2 runs (2 to 3 atoms): 86 to 94 s each on 8 vCPUs (AMD EPYC).", "r²SCAN+rVV10 search for saddles and their ends in VASP, with the learned potential PET-MAD choosing the steps, 2 runs (170 atoms): 11,779 to 16,218 s each on 32 vCPUs (AMD EPYC).", "search for the lowest product with the learned potential PET-MAD and D3(BJ) (170 atoms): 547 s on 16 vCPUs (AMD EPYC).", "first guesses at the step's saddles with the learned potential PET-MAD and D3(BJ) (170 atoms): 472 s on 16 vCPUs (AMD EPYC).", "relaxations with a learned potential, and not DFT (167 atoms): 20 s on one shared H100.", "checks of the proposed structures with the learned potential PET-MAD and D3(BJ) (170 atoms): 107 s on 8 vCPUs (AMD EPYC).", "relaxations with the learned potential PET-MAD and D3(BJ) (167 atoms): 120 s on 8 vCPUs (AMD EPYC).", "rev-vdW-DF2 single point of a molecule in VASP, after a rough start in RPBE, 2 runs (2 to 3 atoms): 32 to 34 s each on 8 vCPUs (AMD EPYC).", "RPBE single point of a molecule in VASP, after a rough start in RPBE, 2 runs (2 to 3 atoms): 17 to 20 s each on 8 vCPUs (AMD EPYC, Intel Xeon).", "HSE06-D3(BJ) single point of a molecule in VASP, after a rough start in RPBE, 2 runs (2 to 3 atoms): 26 to 30 s each on 8 vCPUs (AMD EPYC, Intel Xeon).", "rev-vdW-DF2 single point in VASP, after a rough start in RPBE, 4 runs (167 to 170 atoms): 240 to 409 s each on 16 vCPUs (AMD EPYC, Intel Xeon).", "RPBE single point in VASP, after a rough start in RPBE, 4 runs (167 to 170 atoms): 295 to 364 s each on 16 vCPUs (AMD EPYC, Intel Xeon).", "HSE06-D3(BJ) single point in VASP, after a rough start in RPBE, 4 runs (167 to 170 atoms): 617 to 832 s each on 32 vCPUs (AMD EPYC, Intel Xeon).", "r²SCAN+rVV10 force constants by finite differences in VASP, 4 runs (167 to 170 atoms): 11,735 to 14,356 s each on 32 vCPUs (AMD EPYC, Intel Xeon).", "r²SCAN+rVV10 force constants by finite differences in VASP, 2 runs (2 to 3 atoms): 263 to 408 s each on 8 vCPUs (AMD EPYC, Intel Xeon)."]}